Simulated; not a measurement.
{"formula": "MgFeGe4", "space_group": "I4/mcm", "property": "altermagnetism and spin splitting", "method": {"name": "r²SCAN", "program": "dft", "known_error": "Its classing of a given order agreed with a second analysis for all 137 antiferromagnets in our tests, so it is as sure as the calculated order and structure."}, "notes": ["The remaining notes are on the crystal's structure and ground state.", "r²SCAN puts the magnetic metals Cr, Fe and Co too low in energy beside many of their compounds, so one that has been made can seem unstable, most of all where that element is among its competing phases.", "r²SCAN can give a metal moments that are too large, or that the real one lacks, and can choose the wrong order."], "values": {"is_altermagnet": false, "largest_spin_moment_within_a_sphere_μB": 1.13}, "structure": {"cell": {"a": 6.053, "c": 10.766}, "sites": [["Mg", "4c", 0, 0, 0], ["Fe", "4a", 0, 0, 0.25], ["Ge", "16l", 0.1511, 0.6511, 0.1496]], "relaxed_in": "r²SCAN", "starting_structure": "a guess, made by putting other elements into a structure that a learned potential had relaxed, and scaling its cell"}, "ground_state": {"method": "r²SCAN", "program": "dft", "energy_above_hull_meV_per_atom": 192, "magnetic_order": "antiferromagnetic"}, "notes_on_the_results": {"notes": ["In the calculated order, spins are parallel out to 4.28 Å, and opposed in all of the Fe–Fe pairs at 5.38 Å and in none at 6.05 Å. The real crystal's pattern can be another.", "It isn't an altermagnet, since a translation takes one spin's atoms to the other's, which makes the two spins' bands the same at every k-point. None of the orders that were searched is one."]}}